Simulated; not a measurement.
{"formula": "AgAuZn2", "space_group": "Fm-3m", "property": "orbital make-up of the electronic states", "method": {"name": "r²SCAN, with Löwdin's projections of the states", "program": "our DFT code", "known_error": "In our tests on 61 crystals, our DFT code and VASP agreed within 0.05 eV on a centre and 1 point on a share nine times in ten, but another choice of orbitals often changes a share by 10 to 60% of itself, and typically moves a centre by 0.1 eV, or by 0.3 for an early metal's d and 0.7 for a metal's p."}, "notes": ["Our DFT code projects the states on free atoms' orbitals, made orthogonal by Löwdin's method, and our own script averages over energy, so counts and shares are approximate.", "A shell's centre is the mean energy of the middle 80% of its filled states, over all its element's atoms, and its marks are the means around their 10% and 90% points. Its count includes its share of the bonds, so a formally empty shell has one too.", "In our tests against measurement (in arXiv:1505.05245 and arXiv:2007.11150), r²SCAN put the d states of Zn and Cd 1.6 to 3.2 eV too high.", "Energies are from the Fermi level, and states are counted down to −12 eV, or −17 for Zn 3d. A shell may have gaps between its marks, so its centre is a mean and needn't be a level. Weight in a distant band can pull a mark far out, and the centre too.", "Densities of states are of both spins, and are converged to about 5%, except beside narrow peaks and in dips. Those at the Fermi level are averaged over about 0.1 eV, so beside a steep edge they take in its tail.", "These states are calculated without spin–orbit coupling, which would split Au 5d."], "caution": "Some of these results are doubtful; see the notes after them.", "values": {"filled_shells": {"Ag 4d": {"electrons_per_atom": 9.9, "centre_eV": -5.43, "lower_mark_eV": -7.1, "upper_mark_eV": -4.3}, "Au 5d": {"electrons_per_atom": 9.8, "centre_eV": -5.18, "lower_mark_eV": -7.2, "upper_mark_eV": -4.0}, "Zn 3d": {"electrons_per_atom": 10.0, "centre_eV": -7.89, "lower_mark_eV": -8.3, "upper_mark_eV": -6.9}}, "states_at_the_fermi_level_per_eV_per_atom": 0.23, "mean_states_per_eV_per_atom_in_ranges_from_the_fermi_level": {"−1.5 to 0 eV": 0.26, "−0.3 to 0 eV": 0.24, "0 to 0.3 eV": 0.22, "0 to 1.5 eV": 0.2}, "shares_at_the_fermi_level_percent": {"Au 5d": 6, "Ag 4d": 4, "Zn 3d": 1, "the rest": 90}, "states_at_the_fermi_level_per_eV_per_atom_of_its_element": {"Ag 4d": 0.033, "Au 5d": 0.053, "Zn 3d": 0.004}}, "structure": {"cell": {"a": 6.283}, "sites": [["Ag", "4a", 0, 0, 0], ["Au", "4b", 0.5, 0.5, 0.5], ["Zn", "8c", 0.25, 0.25, 0.25]], "relaxed_in": "r²SCAN", "starting_structure": "a measured one from the Crystallography Open Database"}, "ground_state": {"method": "r²SCAN", "program": "our DFT code", "energy_above_hull_meV_per_atom": 0, "magnetic_order": "none"}, "notes_on_the_results": {"notes": ["Within 1.5 eV of the Fermi level the density of states, per eV and atom and averaged over about 0.1 eV, is highest (0.29) at −1.45 eV. Within 1.5 eV of the Fermi level it is lowest (0.16) at the upper end of that range.", "The rest of the states lies in shells that aren't named, such as most elements' outer s, or in no orbital, as between the atoms. At the Fermi level it is so large that the named shells are a poor description. Most metals' empty p shells aren't projected on, so their neighbours' counts and shares take in part of that weight.", "The remaining notes are on the crystal's structure and ground state.", "Learned potentials relaxed some other structures of this formula and put them higher, and DFT didn't calculate them, so one may still be lower."]}, "run_times": {"this_property": ["Our DFT code, r²SCAN single point with density of states (4 atoms, 10×10×10 k-mesh, 18×18×18 k-mesh for the density of states): 13 s on 4 vCPUs (AMD EPYC)."]}}